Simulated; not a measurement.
{"formula": "BiGaIr2S6", "space_group": "P2_1/m", "property": "band gap under pressure", "method": {"name": "r²SCAN, from cells of slightly less and more volume with the shape and atoms relaxed, at 0 K", "program": "dft", "known_error": "In our tests of r²SCAN on nine mostly stiff crystals without moments, the gap's dE/d ln V was on average 1.0 eV from the measured one and its dE/dP 7 meV per GPa, though a soft crystal's error per GPa can be many times that."}, "notes": ["The slopes leave out spin–orbit coupling, which can change them."], "caution": "Some of these results are doubtful; see the notes after them.", "values": {"gap_slope_with_pressure_meV_per_GPa": 13.3, "gap_slope_with_log_volume_eV": -0.76, "least_direct_gap_slope_with_log_volume_eV": null, "hydrostatic_bulk_modulus_GPa": 57.2}, "structure": {"cell": {"a": 10.56, "b": 3.683, "c": 11.565, "beta": 116.24}, "sites": [["Bi", "2e", 0.0995, 0.25, 0.372], ["Ga", "2e", 0.6623, 0.25, 0.9211], ["Ir", "2e", 0.2516, 0.25, 0.7526], ["Ir", "2e", 0.4572, 0.25, 0.3532], ["S", "2e", 0.0499, 0.25, 0.7963], ["S", "2e", 0.2537, 0.25, 0.1446], ["S", "2e", 0.4587, 0.25, 0.7228], ["S", "2e", 0.6322, 0.25, 0.5699], ["S", "2e", 0.6399, 0.25, 0.107], ["S", "2e", 0.8554, 0.25, 0.3917]], "relaxed_in": "r²SCAN", "starting_structure": "a calculated one from the Open Quantum Materials Database"}, "ground_state": {"method": "r²SCAN", "program": "dft", "energy_above_hull_meV_per_atom": 28, "band_gap_eV": 0.97, "band_gap_with_spin_orbit_eV": 0.9, "magnetic_order": "none"}, "notes_on_the_results": {"notes": ["With 2% less and more volume (steps of 0.02 in ln V), and the shape and atoms relaxed, the pressure changes by +1.21 and −1.08 GPa, which is a bulk modulus of 57.2 GPa. Each 1% of volume changes a by 0.50%, b by 0.12% and c by 0.27%, and the angles too.", "The r²SCAN gap changes by +14 meV when squeezed and by −16 meV when stretched, so dE/d ln V is −0.76 eV and dE/dP is 13.3 meV per GPa.", "The least direct gap changes by +48 meV when squeezed and by −60 meV when stretched. Those make no single slope. The squeezed side alone gives a dE/d ln V of −2.38 eV and the stretched side −3.01, and neither counts as a result.", "A slope of under 1 eV in the volume is within the method's error, so even its sign is unsure.", "The remaining notes are on the crystal's structure and ground state.", "Spin–orbit coupling narrows the gap in r²SCAN little, if at all. In our tests on such compounds of Pb, Bi or Po, that gap was typically 20 to 30% narrower than HSE06's, which may itself be too wide."]}, "run_times": {"this_property": ["r²SCAN relaxation in a fixed cell, 9 runs (20 atoms, 100 k-points): from 16 s (3 steps) to 36 s (6 steps) on 16 vCPUs (AMD EPYC), summing to 3.8 min.", "r²SCAN single point with band energies, 3 runs (20 atoms, bands at 35 k-points): from 10 s (24 k-points) to 14 s (60 k-points) on 16 vCPUs (AMD EPYC), summing to 34 s.", "Together these used 70 vCPU-minutes."]}}